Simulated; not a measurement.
{"series": "2 H, at the vacancy that O71 leaves in a stack of amorphous HfO₂ on amorphous SiO₂, and in stacks of the same bonding, by the share of Zr among Hf and Zr", "what_changes": "the share of Zr among Hf and Zr", "about": "These values are gathered from the members' own records, and the series may have further members that aren't given here. A pair of members is compared in the methods that have both. The methods disagree on it if two put it in opposite orders, each by more than any stated margin, and it's otherwise too close to tell if one is within that margin. Signs are counted likewise. A percentage is null where the mean size is within the margin. Agreement between methods doesn't show that they're right.", "quantities": [{"quantity": "the binding energy against the free atoms or radicals, in eV, with the Fermi level at mid-gap in the material that each member names"}, {"quantity": "the energy that passivation takes up, in eV, with atoms exchanged with their elements and the Fermi level at mid-gap in the material that each member names"}, {"quantity": "the level +4/+3 with the passivant, in eV over the valence edge of the material that each member names", "methods_and_checks": [{"for": ["0%: a vacancy of O, with amorphous HfO₂"], "about": "Plane-wave PAW DFT, with waves that fade out about a cutoff of 510 eV and end at 561, the one k-point (¼, ¼, ¼) and 0.01 eV of Gaussian smearing. The meta-GGA r²SCAN and the screened hybrid HSE06 each relaxed all the atoms, at a fixed lattice. The learned potential PET-MAD proposed the forms. Each defect is in its lowest held charge, and a group such as OH is whole unless a note says otherwise. A layer's band edges are calculated apart, in the same functional on a k-mesh, and lined up by the potential at its inner atoms. They are the bulk material's, and lack a thin layer's confinement, though a monolayer's are those of the lone sheet. A crystal's have r²SCAN's shift from spin–orbit coupling, which nothing else has, and a glass's lie in the tails of its bands. Against 10 measured activation energies of H₂'s reaction with dangling bonds and of the H's loss, with zero-point terms, HSE06 was 0.35 eV off on average (16% of their size). That missed our marks, but beat predicting no change between like cases. The others' mean misses were: HISS 0.36 eV (17%), r²SCAN 0.39 eV (18%). At the Si and Ge of a channel, its barriers counted from H₂ in the gas were on average 0.33 eV too low (21%), and its energies to free an H atom 0.48 eV too high (18%). Some of the measured barriers count from H₂ dissolved in the oxide, which could move that first error by 0.1 eV (6%) either way. Those are all in Si, SiGe, SiC or SiO₂, and no other material's, passivant's or step's energy was checked. r²SCAN's anharmonic X–H stretches were on average 2.6% from 12 measured ones, some of them on free surfaces. That failed our check, as it did no better between like cases than predicting no change. Against 10 measured levels of dangling bonds at Si and SiC under SiO₂, HSE06 was 0.58 eV off on average (28% of the gap). That failed our check, as it did no better between like cases than predicting no change. On Si its +1/0 levels were on average 0.31 eV too low (28%), and its 0/−1 levels 0.13 eV too high (12%). On SiC those of a C adatom over a second-layer C, which may not be the measured centre, were 2.01 eV too high (62%). Against 46 measured levels of main-group defects in bulk crystals, placed in the middle of such stacks' channels, HSE06 gave a value for 43, and was 0.13 eV off on average (7% of the gap). That missed our marks, but beat predicting no change between like cases. Against 24 measured levels of transition metals placed likewise, HSE06 was 0.18 eV off on average (13% of the gap). That passed our check. Against 9 measured levels in insulators, which are less surely assigned, HSE06 gave a value for 7, and was 0.54 eV off on average (8% of the insulator's calculated gap), mostly too low. That missed our marks, but beat predicting no change between like cases. Against 36 measured valence offsets at insulators, HSE06 was 0.73 eV off on average (36% of their size), mostly too low. That missed our marks, but beat predicting no change between like cases. HSE06's isotropic hyperfine couplings were a median of 22% from 9 measured ones. That missed our marks, but beat predicting no change between like cases. For amorphous HfO₂ on amorphous SiO₂, the HSE06 barrier for holes from amorphous HfO₂ into amorphous SiO₂, as a mean over its interfaces, is 0.37 eV (36%) under the median of 2 laboratories' measurements."}, {"for": ["100%: a vacancy of O, with amorphous ZrO₂"], "about": "Plane-wave PAW DFT, with waves that fade out about a cutoff of 510 eV and end at 561, the one k-point (¼, ¼, ¼) and 0.01 eV of Gaussian smearing. The meta-GGA r²SCAN and the screened hybrid HSE06 each relaxed all the atoms, at a fixed lattice. The learned potential PET-MAD proposed the forms. Each defect is in its lowest held charge, and a group such as OH is whole unless a note says otherwise. A layer's band edges are calculated apart, in the same functional on a k-mesh, and lined up by the potential at its inner atoms. They are the bulk material's, and lack a thin layer's confinement, though a monolayer's are those of the lone sheet. A crystal's have r²SCAN's shift from spin–orbit coupling, which nothing else has, and a glass's lie in the tails of its bands. Against 10 measured activation energies of H₂'s reaction with dangling bonds and of the H's loss, with zero-point terms, HSE06 was 0.35 eV off on average (16% of their size). That missed our marks, but beat predicting no change between like cases. The others' mean misses were: HISS 0.36 eV (17%), r²SCAN 0.39 eV (18%). At the Si and Ge of a channel, its barriers counted from H₂ in the gas were on average 0.33 eV too low (21%), and its energies to free an H atom 0.48 eV too high (18%). Some of the measured barriers count from H₂ dissolved in the oxide, which could move that first error by 0.1 eV (6%) either way. Those are all in Si, SiGe, SiC or SiO₂, and no other material's, passivant's or step's energy was checked. r²SCAN's anharmonic X–H stretches were on average 2.6% from 12 measured ones, some of them on free surfaces. That failed our check, as it did no better between like cases than predicting no change. Against 10 measured levels of dangling bonds at Si and SiC under SiO₂, HSE06 was 0.58 eV off on average (28% of the gap). That failed our check, as it did no better between like cases than predicting no change. On Si its +1/0 levels were on average 0.31 eV too low (28%), and its 0/−1 levels 0.13 eV too high (12%). On SiC those of a C adatom over a second-layer C, which may not be the measured centre, were 2.01 eV too high (62%). Against 46 measured levels of main-group defects in bulk crystals, placed in the middle of such stacks' channels, HSE06 gave a value for 43, and was 0.13 eV off on average (7% of the gap). That missed our marks, but beat predicting no change between like cases. Against 24 measured levels of transition metals placed likewise, HSE06 was 0.18 eV off on average (13% of the gap). That passed our check. Against 9 measured levels in insulators, which are less surely assigned, HSE06 gave a value for 7, and was 0.54 eV off on average (8% of the insulator's calculated gap), mostly too low. That missed our marks, but beat predicting no change between like cases. Against 36 measured valence offsets at insulators, HSE06 was 0.73 eV off on average (36% of their size), mostly too low. That missed our marks, but beat predicting no change between like cases. HSE06's isotropic hyperfine couplings were a median of 22% from 9 measured ones. That missed our marks, but beat predicting no change between like cases."}], "members": [{"member": "0%: a vacancy of O, with amorphous HfO₂", "note": "In HSE06 these two charges are never the lowest together. In HSE06's charge +4 the passivant has left the vacancy's neighbours, and bonds only to O193 and O179. That charge's energies and levels are those of the open vacancy with the passivant beside it. In HSE06's charge +3 the passivant has left the vacancy's neighbours, and bonds only to O193 and O179. That charge's energies and levels are those of the open vacancy with the passivant beside it. With the passivant: In r²SCAN charge +4 lies 1.02 eV lower, by its relaxation alone, once the defect has moved to a site nearby, which isn't counted here. With the passivant: In HSE06 the far atoms' potential fits the model of charge +4 poorly, so its correction is less sure.", "HSE06": 4.27, "HISS": 4.86, "TASK": 3.88, "r²SCAN": 3.48}, {"member": "100%: a vacancy of O, with amorphous ZrO₂", "note": "In HSE06 these two charges are never the lowest together. In HSE06's charge +4 the passivant has left the vacancy's neighbours, and bonds only to O177 and O91. That charge's energies and levels are those of the open vacancy with the passivant beside it. In HSE06's charge +3 the passivant has left the vacancy's neighbours, and bonds only to O91. The vacancy has itself moved or spread, so that charge's energies and levels include a rearrangement. With the passivant: In HSE06's charge +3 every held start rebonded, so that the defect left the site at which it was made, or spread into the glass. A level to a charge that stayed includes that rearrangement, which needn't be undone when the carrier returns. With the passivant: In r²SCAN charge +4 lies 0.43 eV lower, by its relaxation alone, once the defect has moved to a site nearby, which isn't counted here. With the passivant: In HSE06 the far atoms' potential fits the model of charge +4 poorly, so its correction is less sure.", "HSE06": 3.79, "HISS": 4.3, "TASK": 3.7, "r²SCAN": 2.99}], "agreement": {"margin": 0.05, "HISS against HSE06": {"on_each_member's_sign": {"agree": 2, "disagree": 0}, "on_each_pair's_order": {"agree": 1, "disagree": 0}, "mean_difference": 0.55, "mean_absolute_difference_as_percent_of_the_mean_size": 13.6, "mean_absolute_difference_in_changes_between_members_as_percent_of_their_mean_size": 16.7}, "TASK against HSE06": {"on_each_member's_sign": {"agree": 2, "disagree": 0}, "on_each_pair's_order": {"agree": 1, "disagree": 0}, "mean_difference": -0.24, "mean_absolute_difference_as_percent_of_the_mean_size": 6.0, "mean_absolute_difference_in_changes_between_members_as_percent_of_their_mean_size": 62.5}, "r²SCAN against HSE06": {"on_each_member's_sign": {"agree": 2, "disagree": 0}, "on_each_pair's_order": {"agree": 1, "disagree": 0}, "mean_difference": -0.795, "mean_absolute_difference_as_percent_of_the_mean_size": 19.7, "mean_absolute_difference_in_changes_between_members_as_percent_of_their_mean_size": 2.1}}}, {"quantity": "the level +4/+2 with the passivant, in eV over the valence edge of the material that each member names", "methods_and_checks": [{"for": ["0%: a vacancy of O, with amorphous HfO₂"], "about": "Plane-wave PAW DFT, with waves that fade out about a cutoff of 510 eV and end at 561, the one k-point (¼, ¼, ¼) and 0.01 eV of Gaussian smearing. The meta-GGA r²SCAN and the screened hybrid HSE06 each relaxed all the atoms, at a fixed lattice. The learned potential PET-MAD proposed the forms. Each defect is in its lowest held charge, and a group such as OH is whole unless a note says otherwise. A layer's band edges are calculated apart, in the same functional on a k-mesh, and lined up by the potential at its inner atoms. They are the bulk material's, and lack a thin layer's confinement, though a monolayer's are those of the lone sheet. A crystal's have r²SCAN's shift from spin–orbit coupling, which nothing else has, and a glass's lie in the tails of its bands. Against 10 measured activation energies of H₂'s reaction with dangling bonds and of the H's loss, with zero-point terms, HSE06 was 0.35 eV off on average (16% of their size). That missed our marks, but beat predicting no change between like cases. The others' mean misses were: HISS 0.36 eV (17%), r²SCAN 0.39 eV (18%). At the Si and Ge of a channel, its barriers counted from H₂ in the gas were on average 0.33 eV too low (21%), and its energies to free an H atom 0.48 eV too high (18%). Some of the measured barriers count from H₂ dissolved in the oxide, which could move that first error by 0.1 eV (6%) either way. Those are all in Si, SiGe, SiC or SiO₂, and no other material's, passivant's or step's energy was checked. r²SCAN's anharmonic X–H stretches were on average 2.6% from 12 measured ones, some of them on free surfaces. That failed our check, as it did no better between like cases than predicting no change. Against 10 measured levels of dangling bonds at Si and SiC under SiO₂, HSE06 was 0.58 eV off on average (28% of the gap). That failed our check, as it did no better between like cases than predicting no change. On Si its +1/0 levels were on average 0.31 eV too low (28%), and its 0/−1 levels 0.13 eV too high (12%). On SiC those of a C adatom over a second-layer C, which may not be the measured centre, were 2.01 eV too high (62%). Against 46 measured levels of main-group defects in bulk crystals, placed in the middle of such stacks' channels, HSE06 gave a value for 43, and was 0.13 eV off on average (7% of the gap). That missed our marks, but beat predicting no change between like cases. Against 24 measured levels of transition metals placed likewise, HSE06 was 0.18 eV off on average (13% of the gap). That passed our check. Against 9 measured levels in insulators, which are less surely assigned, HSE06 gave a value for 7, and was 0.54 eV off on average (8% of the insulator's calculated gap), mostly too low. That missed our marks, but beat predicting no change between like cases. Against 36 measured valence offsets at insulators, HSE06 was 0.73 eV off on average (36% of their size), mostly too low. That missed our marks, but beat predicting no change between like cases. HSE06's isotropic hyperfine couplings were a median of 22% from 9 measured ones. That missed our marks, but beat predicting no change between like cases. For amorphous HfO₂ on amorphous SiO₂, the HSE06 barrier for holes from amorphous HfO₂ into amorphous SiO₂, as a mean over its interfaces, is 0.37 eV (36%) under the median of 2 laboratories' measurements."}, {"for": ["100%: a vacancy of O, with amorphous ZrO₂"], "about": "Plane-wave PAW DFT, with waves that fade out about a cutoff of 510 eV and end at 561, the one k-point (¼, ¼, ¼) and 0.01 eV of Gaussian smearing. The meta-GGA r²SCAN and the screened hybrid HSE06 each relaxed all the atoms, at a fixed lattice. The learned potential PET-MAD proposed the forms. Each defect is in its lowest held charge, and a group such as OH is whole unless a note says otherwise. A layer's band edges are calculated apart, in the same functional on a k-mesh, and lined up by the potential at its inner atoms. They are the bulk material's, and lack a thin layer's confinement, though a monolayer's are those of the lone sheet. A crystal's have r²SCAN's shift from spin–orbit coupling, which nothing else has, and a glass's lie in the tails of its bands. Against 10 measured activation energies of H₂'s reaction with dangling bonds and of the H's loss, with zero-point terms, HSE06 was 0.35 eV off on average (16% of their size). That missed our marks, but beat predicting no change between like cases. The others' mean misses were: HISS 0.36 eV (17%), r²SCAN 0.39 eV (18%). At the Si and Ge of a channel, its barriers counted from H₂ in the gas were on average 0.33 eV too low (21%), and its energies to free an H atom 0.48 eV too high (18%). Some of the measured barriers count from H₂ dissolved in the oxide, which could move that first error by 0.1 eV (6%) either way. Those are all in Si, SiGe, SiC or SiO₂, and no other material's, passivant's or step's energy was checked. r²SCAN's anharmonic X–H stretches were on average 2.6% from 12 measured ones, some of them on free surfaces. That failed our check, as it did no better between like cases than predicting no change. Against 10 measured levels of dangling bonds at Si and SiC under SiO₂, HSE06 was 0.58 eV off on average (28% of the gap). That failed our check, as it did no better between like cases than predicting no change. On Si its +1/0 levels were on average 0.31 eV too low (28%), and its 0/−1 levels 0.13 eV too high (12%). On SiC those of a C adatom over a second-layer C, which may not be the measured centre, were 2.01 eV too high (62%). Against 46 measured levels of main-group defects in bulk crystals, placed in the middle of such stacks' channels, HSE06 gave a value for 43, and was 0.13 eV off on average (7% of the gap). That missed our marks, but beat predicting no change between like cases. Against 24 measured levels of transition metals placed likewise, HSE06 was 0.18 eV off on average (13% of the gap). That passed our check. Against 9 measured levels in insulators, which are less surely assigned, HSE06 gave a value for 7, and was 0.54 eV off on average (8% of the insulator's calculated gap), mostly too low. That missed our marks, but beat predicting no change between like cases. Against 36 measured valence offsets at insulators, HSE06 was 0.73 eV off on average (36% of their size), mostly too low. That missed our marks, but beat predicting no change between like cases. HSE06's isotropic hyperfine couplings were a median of 22% from 9 measured ones. That missed our marks, but beat predicting no change between like cases."}], "members": [{"member": "0%: a vacancy of O, with amorphous HfO₂", "note": "In HSE06's charge +4 the passivant has left the vacancy's neighbours, and bonds only to O193 and O179. That charge's energies and levels are those of the open vacancy with the passivant beside it. In HSE06's charge +3 the passivant has left the vacancy's neighbours, and bonds only to O193 and O179. That charge's energies and levels are those of the open vacancy with the passivant beside it. With the passivant: In r²SCAN charge +4 lies 1.02 eV lower, by its relaxation alone, once the defect has moved to a site nearby, which isn't counted here. With the passivant: In HSE06 the far atoms' potential fits the model of charge +4 poorly, so its correction is less sure.", "HSE06": 2.28, "HISS": 2.76, "TASK": 1.7, "r²SCAN": 1.46}, {"member": "100%: a vacancy of O, with amorphous ZrO₂", "note": "In HSE06's charge +4 the passivant has left the vacancy's neighbours, and bonds only to O177 and O91. That charge's energies and levels are those of the open vacancy with the passivant beside it. In HSE06's charge +3 the passivant has left the vacancy's neighbours, and bonds only to O91. The vacancy has itself moved or spread, so that charge's energies and levels include a rearrangement. With the passivant: In HSE06's charge +3 every held start rebonded, so that the defect left the site at which it was made, or spread into the glass. A level to a charge that stayed includes that rearrangement, which needn't be undone when the carrier returns. With the passivant: In r²SCAN charge +4 lies 0.43 eV lower, by its relaxation alone, once the defect has moved to a site nearby, which isn't counted here. With the passivant: In HSE06 the far atoms' potential fits the model of charge +4 poorly, so its correction is less sure.", "HSE06": 2.69, "HISS": 3.16, "TASK": 2.37, "r²SCAN": 1.98}], "agreement": {"margin": 0.05, "HISS against HSE06": {"on_each_member's_sign": {"agree": 2, "disagree": 0}, "on_each_pair's_order": {"agree": 1, "disagree": 0}, "mean_difference": 0.475, "mean_absolute_difference_as_percent_of_the_mean_size": 19.1, "mean_absolute_difference_in_changes_between_members_as_percent_of_their_mean_size": 2.4}, "TASK against HSE06": {"on_each_member's_sign": {"agree": 2, "disagree": 0}, "on_each_pair's_order": {"agree": 1, "disagree": 0}, "mean_difference": -0.45, "mean_absolute_difference_as_percent_of_the_mean_size": 18.1, "mean_absolute_difference_in_changes_between_members_as_percent_of_their_mean_size": 63.4}, "r²SCAN against HSE06": {"on_each_member's_sign": {"agree": 2, "disagree": 0}, "on_each_pair's_order": {"agree": 1, "disagree": 0}, "mean_difference": -0.765, "mean_absolute_difference_as_percent_of_the_mean_size": 30.8, "mean_absolute_difference_in_changes_between_members_as_percent_of_their_mean_size": 26.8}}}, {"quantity": "the level +3/+2 with the passivant, in eV over the valence edge of the material that each member names", "methods_and_checks": [{"for": ["0%: a vacancy of O, with amorphous HfO₂"], "about": "Plane-wave PAW DFT, with waves that fade out about a cutoff of 510 eV and end at 561, the one k-point (¼, ¼, ¼) and 0.01 eV of Gaussian smearing. The meta-GGA r²SCAN and the screened hybrid HSE06 each relaxed all the atoms, at a fixed lattice. The learned potential PET-MAD proposed the forms. Each defect is in its lowest held charge, and a group such as OH is whole unless a note says otherwise. A layer's band edges are calculated apart, in the same functional on a k-mesh, and lined up by the potential at its inner atoms. They are the bulk material's, and lack a thin layer's confinement, though a monolayer's are those of the lone sheet. A crystal's have r²SCAN's shift from spin–orbit coupling, which nothing else has, and a glass's lie in the tails of its bands. Against 10 measured activation energies of H₂'s reaction with dangling bonds and of the H's loss, with zero-point terms, HSE06 was 0.35 eV off on average (16% of their size). That missed our marks, but beat predicting no change between like cases. The others' mean misses were: HISS 0.36 eV (17%), r²SCAN 0.39 eV (18%). At the Si and Ge of a channel, its barriers counted from H₂ in the gas were on average 0.33 eV too low (21%), and its energies to free an H atom 0.48 eV too high (18%). Some of the measured barriers count from H₂ dissolved in the oxide, which could move that first error by 0.1 eV (6%) either way. Those are all in Si, SiGe, SiC or SiO₂, and no other material's, passivant's or step's energy was checked. r²SCAN's anharmonic X–H stretches were on average 2.6% from 12 measured ones, some of them on free surfaces. That failed our check, as it did no better between like cases than predicting no change. Against 10 measured levels of dangling bonds at Si and SiC under SiO₂, HSE06 was 0.58 eV off on average (28% of the gap). That failed our check, as it did no better between like cases than predicting no change. On Si its +1/0 levels were on average 0.31 eV too low (28%), and its 0/−1 levels 0.13 eV too high (12%). On SiC those of a C adatom over a second-layer C, which may not be the measured centre, were 2.01 eV too high (62%). Against 46 measured levels of main-group defects in bulk crystals, placed in the middle of such stacks' channels, HSE06 gave a value for 43, and was 0.13 eV off on average (7% of the gap). That missed our marks, but beat predicting no change between like cases. Against 24 measured levels of transition metals placed likewise, HSE06 was 0.18 eV off on average (13% of the gap). That passed our check. Against 9 measured levels in insulators, which are less surely assigned, HSE06 gave a value for 7, and was 0.54 eV off on average (8% of the insulator's calculated gap), mostly too low. That missed our marks, but beat predicting no change between like cases. Against 36 measured valence offsets at insulators, HSE06 was 0.73 eV off on average (36% of their size), mostly too low. That missed our marks, but beat predicting no change between like cases. HSE06's isotropic hyperfine couplings were a median of 22% from 9 measured ones. That missed our marks, but beat predicting no change between like cases. For amorphous HfO₂ on amorphous SiO₂, the HSE06 barrier for holes from amorphous HfO₂ into amorphous SiO₂, as a mean over its interfaces, is 0.37 eV (36%) under the median of 2 laboratories' measurements."}, {"for": ["100%: a vacancy of O, with amorphous ZrO₂"], "about": "Plane-wave PAW DFT, with waves that fade out about a cutoff of 510 eV and end at 561, the one k-point (¼, ¼, ¼) and 0.01 eV of Gaussian smearing. The meta-GGA r²SCAN and the screened hybrid HSE06 each relaxed all the atoms, at a fixed lattice. The learned potential PET-MAD proposed the forms. Each defect is in its lowest held charge, and a group such as OH is whole unless a note says otherwise. A layer's band edges are calculated apart, in the same functional on a k-mesh, and lined up by the potential at its inner atoms. They are the bulk material's, and lack a thin layer's confinement, though a monolayer's are those of the lone sheet. A crystal's have r²SCAN's shift from spin–orbit coupling, which nothing else has, and a glass's lie in the tails of its bands. Against 10 measured activation energies of H₂'s reaction with dangling bonds and of the H's loss, with zero-point terms, HSE06 was 0.35 eV off on average (16% of their size). That missed our marks, but beat predicting no change between like cases. The others' mean misses were: HISS 0.36 eV (17%), r²SCAN 0.39 eV (18%). At the Si and Ge of a channel, its barriers counted from H₂ in the gas were on average 0.33 eV too low (21%), and its energies to free an H atom 0.48 eV too high (18%). Some of the measured barriers count from H₂ dissolved in the oxide, which could move that first error by 0.1 eV (6%) either way. Those are all in Si, SiGe, SiC or SiO₂, and no other material's, passivant's or step's energy was checked. r²SCAN's anharmonic X–H stretches were on average 2.6% from 12 measured ones, some of them on free surfaces. That failed our check, as it did no better between like cases than predicting no change. Against 10 measured levels of dangling bonds at Si and SiC under SiO₂, HSE06 was 0.58 eV off on average (28% of the gap). That failed our check, as it did no better between like cases than predicting no change. On Si its +1/0 levels were on average 0.31 eV too low (28%), and its 0/−1 levels 0.13 eV too high (12%). On SiC those of a C adatom over a second-layer C, which may not be the measured centre, were 2.01 eV too high (62%). Against 46 measured levels of main-group defects in bulk crystals, placed in the middle of such stacks' channels, HSE06 gave a value for 43, and was 0.13 eV off on average (7% of the gap). That missed our marks, but beat predicting no change between like cases. Against 24 measured levels of transition metals placed likewise, HSE06 was 0.18 eV off on average (13% of the gap). That passed our check. Against 9 measured levels in insulators, which are less surely assigned, HSE06 gave a value for 7, and was 0.54 eV off on average (8% of the insulator's calculated gap), mostly too low. That missed our marks, but beat predicting no change between like cases. Against 36 measured valence offsets at insulators, HSE06 was 0.73 eV off on average (36% of their size), mostly too low. That missed our marks, but beat predicting no change between like cases. HSE06's isotropic hyperfine couplings were a median of 22% from 9 measured ones. That missed our marks, but beat predicting no change between like cases."}], "members": [{"member": "0%: a vacancy of O, with amorphous HfO₂", "note": "In HSE06 these two charges are never the lowest together. In HSE06's charge +4 the passivant has left the vacancy's neighbours, and bonds only to O193 and O179. That charge's energies and levels are those of the open vacancy with the passivant beside it. In HSE06's charge +3 the passivant has left the vacancy's neighbours, and bonds only to O193 and O179. That charge's energies and levels are those of the open vacancy with the passivant beside it. With the passivant: In r²SCAN charge +4 lies 1.02 eV lower, by its relaxation alone, once the defect has moved to a site nearby, which isn't counted here. With the passivant: In HSE06 the far atoms' potential fits the model of charge +4 poorly, so its correction is less sure.", "HSE06": 0.29, "HISS": 0.66, "TASK": -0.48, "r²SCAN": -0.56}, {"member": "100%: a vacancy of O, with amorphous ZrO₂", "note": "In HSE06 these two charges are never the lowest together. In HSE06's charge +4 the passivant has left the vacancy's neighbours, and bonds only to O177 and O91. That charge's energies and levels are those of the open vacancy with the passivant beside it. In HSE06's charge +3 the passivant has left the vacancy's neighbours, and bonds only to O91. The vacancy has itself moved or spread, so that charge's energies and levels include a rearrangement. With the passivant: In HSE06's charge +3 every held start rebonded, so that the defect left the site at which it was made, or spread into the glass. A level to a charge that stayed includes that rearrangement, which needn't be undone when the carrier returns. With the passivant: In r²SCAN charge +4 lies 0.43 eV lower, by its relaxation alone, once the defect has moved to a site nearby, which isn't counted here. With the passivant: In HSE06 the far atoms' potential fits the model of charge +4 poorly, so its correction is less sure.", "HSE06": 1.6, "HISS": 2.02, "TASK": 1.05, "r²SCAN": 0.97}], "agreement": {"margin": 0.05, "HISS against HSE06": {"on_each_member's_sign": {"agree": 2, "disagree": 0}, "on_each_pair's_order": {"agree": 1, "disagree": 0}, "mean_difference": 0.395, "mean_absolute_difference_as_percent_of_the_mean_size": 41.8, "mean_absolute_difference_in_changes_between_members_as_percent_of_their_mean_size": 3.8}, "TASK against HSE06": {"on_each_member's_sign": {"agree": 1, "disagree": 1}, "on_each_pair's_order": {"agree": 1, "disagree": 0}, "mean_difference": -0.66, "mean_absolute_difference_as_percent_of_the_mean_size": 69.8, "mean_absolute_difference_in_changes_between_members_as_percent_of_their_mean_size": 16.8}, "r²SCAN against HSE06": {"on_each_member's_sign": {"agree": 1, "disagree": 1}, "on_each_pair's_order": {"agree": 1, "disagree": 0}, "mean_difference": -0.74, "mean_absolute_difference_as_percent_of_the_mean_size": 78.3, "mean_absolute_difference_in_changes_between_members_as_percent_of_their_mean_size": 16.8}}}, {"quantity": "the level +2/+1 with the passivant, in eV over the valence edge of the material that each member names", "methods_and_checks": [{"for": ["0%: a vacancy of O, with amorphous HfO₂"], "about": "Plane-wave PAW DFT, with waves that fade out about a cutoff of 510 eV and end at 561, the one k-point (¼, ¼, ¼) and 0.01 eV of Gaussian smearing. The meta-GGA r²SCAN and the screened hybrid HSE06 each relaxed all the atoms, at a fixed lattice. The learned potential PET-MAD proposed the forms. Each defect is in its lowest held charge, and a group such as OH is whole unless a note says otherwise. A layer's band edges are calculated apart, in the same functional on a k-mesh, and lined up by the potential at its inner atoms. They are the bulk material's, and lack a thin layer's confinement, though a monolayer's are those of the lone sheet. A crystal's have r²SCAN's shift from spin–orbit coupling, which nothing else has, and a glass's lie in the tails of its bands. Against 10 measured activation energies of H₂'s reaction with dangling bonds and of the H's loss, with zero-point terms, HSE06 was 0.35 eV off on average (16% of their size). That missed our marks, but beat predicting no change between like cases. The others' mean misses were: HISS 0.36 eV (17%), r²SCAN 0.39 eV (18%). At the Si and Ge of a channel, its barriers counted from H₂ in the gas were on average 0.33 eV too low (21%), and its energies to free an H atom 0.48 eV too high (18%). Some of the measured barriers count from H₂ dissolved in the oxide, which could move that first error by 0.1 eV (6%) either way. Those are all in Si, SiGe, SiC or SiO₂, and no other material's, passivant's or step's energy was checked. r²SCAN's anharmonic X–H stretches were on average 2.6% from 12 measured ones, some of them on free surfaces. That failed our check, as it did no better between like cases than predicting no change. Against 10 measured levels of dangling bonds at Si and SiC under SiO₂, HSE06 was 0.58 eV off on average (28% of the gap). That failed our check, as it did no better between like cases than predicting no change. On Si its +1/0 levels were on average 0.31 eV too low (28%), and its 0/−1 levels 0.13 eV too high (12%). On SiC those of a C adatom over a second-layer C, which may not be the measured centre, were 2.01 eV too high (62%). Against 46 measured levels of main-group defects in bulk crystals, placed in the middle of such stacks' channels, HSE06 gave a value for 43, and was 0.13 eV off on average (7% of the gap). That missed our marks, but beat predicting no change between like cases. Against 24 measured levels of transition metals placed likewise, HSE06 was 0.18 eV off on average (13% of the gap). That passed our check. Against 9 measured levels in insulators, which are less surely assigned, HSE06 gave a value for 7, and was 0.54 eV off on average (8% of the insulator's calculated gap), mostly too low. That missed our marks, but beat predicting no change between like cases. Against 36 measured valence offsets at insulators, HSE06 was 0.73 eV off on average (36% of their size), mostly too low. That missed our marks, but beat predicting no change between like cases. HSE06's isotropic hyperfine couplings were a median of 22% from 9 measured ones. That missed our marks, but beat predicting no change between like cases. For amorphous HfO₂ on amorphous SiO₂, the HSE06 barrier for holes from amorphous HfO₂ into amorphous SiO₂, as a mean over its interfaces, is 0.37 eV (36%) under the median of 2 laboratories' measurements."}, {"for": ["100%: a vacancy of O, with amorphous ZrO₂"], "about": "Plane-wave PAW DFT, with waves that fade out about a cutoff of 510 eV and end at 561, the one k-point (¼, ¼, ¼) and 0.01 eV of Gaussian smearing. The meta-GGA r²SCAN and the screened hybrid HSE06 each relaxed all the atoms, at a fixed lattice. The learned potential PET-MAD proposed the forms. Each defect is in its lowest held charge, and a group such as OH is whole unless a note says otherwise. A layer's band edges are calculated apart, in the same functional on a k-mesh, and lined up by the potential at its inner atoms. They are the bulk material's, and lack a thin layer's confinement, though a monolayer's are those of the lone sheet. A crystal's have r²SCAN's shift from spin–orbit coupling, which nothing else has, and a glass's lie in the tails of its bands. Against 10 measured activation energies of H₂'s reaction with dangling bonds and of the H's loss, with zero-point terms, HSE06 was 0.35 eV off on average (16% of their size). That missed our marks, but beat predicting no change between like cases. The others' mean misses were: HISS 0.36 eV (17%), r²SCAN 0.39 eV (18%). At the Si and Ge of a channel, its barriers counted from H₂ in the gas were on average 0.33 eV too low (21%), and its energies to free an H atom 0.48 eV too high (18%). Some of the measured barriers count from H₂ dissolved in the oxide, which could move that first error by 0.1 eV (6%) either way. Those are all in Si, SiGe, SiC or SiO₂, and no other material's, passivant's or step's energy was checked. r²SCAN's anharmonic X–H stretches were on average 2.6% from 12 measured ones, some of them on free surfaces. That failed our check, as it did no better between like cases than predicting no change. Against 10 measured levels of dangling bonds at Si and SiC under SiO₂, HSE06 was 0.58 eV off on average (28% of the gap). That failed our check, as it did no better between like cases than predicting no change. On Si its +1/0 levels were on average 0.31 eV too low (28%), and its 0/−1 levels 0.13 eV too high (12%). On SiC those of a C adatom over a second-layer C, which may not be the measured centre, were 2.01 eV too high (62%). Against 46 measured levels of main-group defects in bulk crystals, placed in the middle of such stacks' channels, HSE06 gave a value for 43, and was 0.13 eV off on average (7% of the gap). That missed our marks, but beat predicting no change between like cases. Against 24 measured levels of transition metals placed likewise, HSE06 was 0.18 eV off on average (13% of the gap). That passed our check. Against 9 measured levels in insulators, which are less surely assigned, HSE06 gave a value for 7, and was 0.54 eV off on average (8% of the insulator's calculated gap), mostly too low. That missed our marks, but beat predicting no change between like cases. Against 36 measured valence offsets at insulators, HSE06 was 0.73 eV off on average (36% of their size), mostly too low. That missed our marks, but beat predicting no change between like cases. HSE06's isotropic hyperfine couplings were a median of 22% from 9 measured ones. That missed our marks, but beat predicting no change between like cases."}], "members": [{"member": "0%: a vacancy of O, with amorphous HfO₂", "note": "In HSE06 these two charges are never the lowest together. In HSE06's charge +4 the passivant has left the vacancy's neighbours, and bonds only to O193 and O179. That charge's energies and levels are those of the open vacancy with the passivant beside it. In HSE06's charge +3 the passivant has left the vacancy's neighbours, and bonds only to O193 and O179. That charge's energies and levels are those of the open vacancy with the passivant beside it. With the passivant: In r²SCAN charge +4 lies 1.02 eV lower, by its relaxation alone, once the defect has moved to a site nearby, which isn't counted here. With the passivant: In HSE06 the far atoms' potential fits the model of charge +4 poorly, so its correction is less sure.", "HSE06": 4.35, "HISS": 4.93, "TASK": 4.1, "r²SCAN": 3.56}, {"member": "100%: a vacancy of O, with amorphous ZrO₂", "note": "In HSE06 these two charges are never the lowest together. In HSE06's charge +4 the passivant has left the vacancy's neighbours, and bonds only to O177 and O91. That charge's energies and levels are those of the open vacancy with the passivant beside it. In HSE06's charge +3 the passivant has left the vacancy's neighbours, and bonds only to O91. The vacancy has itself moved or spread, so that charge's energies and levels include a rearrangement. With the passivant: In HSE06's charge +3 every held start rebonded, so that the defect left the site at which it was made, or spread into the glass. A level to a charge that stayed includes that rearrangement, which needn't be undone when the carrier returns. With the passivant: In r²SCAN charge +4 lies 0.43 eV lower, by its relaxation alone, once the defect has moved to a site nearby, which isn't counted here. With the passivant: In HSE06 the far atoms' potential fits the model of charge +4 poorly, so its correction is less sure.", "HSE06": 4.38, "HISS": 5.12, "TASK": 3.79, "r²SCAN": 3.6}], "agreement": {"margin": 0.05, "HISS against HSE06": {"on_each_member's_sign": {"agree": 2, "disagree": 0}, "on_each_pair's_order": {"agree": 0, "disagree": 0, "too_close_to_tell": 1}, "mean_difference": 0.66, "mean_absolute_difference_as_percent_of_the_mean_size": 15.1, "mean_absolute_difference_in_changes_between_members_as_percent_of_their_mean_size": null}, "TASK against HSE06": {"on_each_member's_sign": {"agree": 2, "disagree": 0}, "on_each_pair's_order": {"agree": 0, "disagree": 0, "too_close_to_tell": 1}, "mean_difference": -0.42, "mean_absolute_difference_as_percent_of_the_mean_size": 9.6, "mean_absolute_difference_in_changes_between_members_as_percent_of_their_mean_size": null}, "r²SCAN against HSE06": {"on_each_member's_sign": {"agree": 2, "disagree": 0}, "on_each_pair's_order": {"agree": 0, "disagree": 0, "too_close_to_tell": 1}, "mean_difference": -0.785, "mean_absolute_difference_as_percent_of_the_mean_size": 18.0, "mean_absolute_difference_in_changes_between_members_as_percent_of_their_mean_size": null}}}, {"quantity": "the level +2/0 with the passivant, in eV over the valence edge of the material that each member names", "methods_and_checks": [{"for": ["0%: a vacancy of O, with amorphous HfO₂"], "about": "Plane-wave PAW DFT, with waves that fade out about a cutoff of 510 eV and end at 561, the one k-point (¼, ¼, ¼) and 0.01 eV of Gaussian smearing. The meta-GGA r²SCAN and the screened hybrid HSE06 each relaxed all the atoms, at a fixed lattice. The learned potential PET-MAD proposed the forms. Each defect is in its lowest held charge, and a group such as OH is whole unless a note says otherwise. A layer's band edges are calculated apart, in the same functional on a k-mesh, and lined up by the potential at its inner atoms. They are the bulk material's, and lack a thin layer's confinement, though a monolayer's are those of the lone sheet. A crystal's have r²SCAN's shift from spin–orbit coupling, which nothing else has, and a glass's lie in the tails of its bands. Against 10 measured activation energies of H₂'s reaction with dangling bonds and of the H's loss, with zero-point terms, HSE06 was 0.35 eV off on average (16% of their size). That missed our marks, but beat predicting no change between like cases. The others' mean misses were: HISS 0.36 eV (17%), r²SCAN 0.39 eV (18%). At the Si and Ge of a channel, its barriers counted from H₂ in the gas were on average 0.33 eV too low (21%), and its energies to free an H atom 0.48 eV too high (18%). Some of the measured barriers count from H₂ dissolved in the oxide, which could move that first error by 0.1 eV (6%) either way. Those are all in Si, SiGe, SiC or SiO₂, and no other material's, passivant's or step's energy was checked. r²SCAN's anharmonic X–H stretches were on average 2.6% from 12 measured ones, some of them on free surfaces. That failed our check, as it did no better between like cases than predicting no change. Against 10 measured levels of dangling bonds at Si and SiC under SiO₂, HSE06 was 0.58 eV off on average (28% of the gap). That failed our check, as it did no better between like cases than predicting no change. On Si its +1/0 levels were on average 0.31 eV too low (28%), and its 0/−1 levels 0.13 eV too high (12%). On SiC those of a C adatom over a second-layer C, which may not be the measured centre, were 2.01 eV too high (62%). Against 46 measured levels of main-group defects in bulk crystals, placed in the middle of such stacks' channels, HSE06 gave a value for 43, and was 0.13 eV off on average (7% of the gap). That missed our marks, but beat predicting no change between like cases. Against 24 measured levels of transition metals placed likewise, HSE06 was 0.18 eV off on average (13% of the gap). That passed our check. Against 9 measured levels in insulators, which are less surely assigned, HSE06 gave a value for 7, and was 0.54 eV off on average (8% of the insulator's calculated gap), mostly too low. That missed our marks, but beat predicting no change between like cases. Against 36 measured valence offsets at insulators, HSE06 was 0.73 eV off on average (36% of their size), mostly too low. That missed our marks, but beat predicting no change between like cases. HSE06's isotropic hyperfine couplings were a median of 22% from 9 measured ones. That missed our marks, but beat predicting no change between like cases. For amorphous HfO₂ on amorphous SiO₂, the HSE06 barrier for holes from amorphous HfO₂ into amorphous SiO₂, as a mean over its interfaces, is 0.37 eV (36%) under the median of 2 laboratories' measurements."}, {"for": ["100%: a vacancy of O, with amorphous ZrO₂"], "about": "Plane-wave PAW DFT, with waves that fade out about a cutoff of 510 eV and end at 561, the one k-point (¼, ¼, ¼) and 0.01 eV of Gaussian smearing. The meta-GGA r²SCAN and the screened hybrid HSE06 each relaxed all the atoms, at a fixed lattice. The learned potential PET-MAD proposed the forms. Each defect is in its lowest held charge, and a group such as OH is whole unless a note says otherwise. A layer's band edges are calculated apart, in the same functional on a k-mesh, and lined up by the potential at its inner atoms. They are the bulk material's, and lack a thin layer's confinement, though a monolayer's are those of the lone sheet. A crystal's have r²SCAN's shift from spin–orbit coupling, which nothing else has, and a glass's lie in the tails of its bands. Against 10 measured activation energies of H₂'s reaction with dangling bonds and of the H's loss, with zero-point terms, HSE06 was 0.35 eV off on average (16% of their size). That missed our marks, but beat predicting no change between like cases. The others' mean misses were: HISS 0.36 eV (17%), r²SCAN 0.39 eV (18%). At the Si and Ge of a channel, its barriers counted from H₂ in the gas were on average 0.33 eV too low (21%), and its energies to free an H atom 0.48 eV too high (18%). Some of the measured barriers count from H₂ dissolved in the oxide, which could move that first error by 0.1 eV (6%) either way. Those are all in Si, SiGe, SiC or SiO₂, and no other material's, passivant's or step's energy was checked. r²SCAN's anharmonic X–H stretches were on average 2.6% from 12 measured ones, some of them on free surfaces. That failed our check, as it did no better between like cases than predicting no change. Against 10 measured levels of dangling bonds at Si and SiC under SiO₂, HSE06 was 0.58 eV off on average (28% of the gap). That failed our check, as it did no better between like cases than predicting no change. On Si its +1/0 levels were on average 0.31 eV too low (28%), and its 0/−1 levels 0.13 eV too high (12%). On SiC those of a C adatom over a second-layer C, which may not be the measured centre, were 2.01 eV too high (62%). Against 46 measured levels of main-group defects in bulk crystals, placed in the middle of such stacks' channels, HSE06 gave a value for 43, and was 0.13 eV off on average (7% of the gap). That missed our marks, but beat predicting no change between like cases. Against 24 measured levels of transition metals placed likewise, HSE06 was 0.18 eV off on average (13% of the gap). That passed our check. Against 9 measured levels in insulators, which are less surely assigned, HSE06 gave a value for 7, and was 0.54 eV off on average (8% of the insulator's calculated gap), mostly too low. That missed our marks, but beat predicting no change between like cases. Against 36 measured valence offsets at insulators, HSE06 was 0.73 eV off on average (36% of their size), mostly too low. That missed our marks, but beat predicting no change between like cases. HSE06's isotropic hyperfine couplings were a median of 22% from 9 measured ones. That missed our marks, but beat predicting no change between like cases."}], "members": [{"member": "0%: a vacancy of O, with amorphous HfO₂", "note": "In HSE06's charge +4 the passivant has left the vacancy's neighbours, and bonds only to O193 and O179. That charge's energies and levels are those of the open vacancy with the passivant beside it. In HSE06's charge +3 the passivant has left the vacancy's neighbours, and bonds only to O193 and O179. That charge's energies and levels are those of the open vacancy with the passivant beside it. With the passivant: In r²SCAN charge +4 lies 1.02 eV lower, by its relaxation alone, once the defect has moved to a site nearby, which isn't counted here. With the passivant: In HSE06 the far atoms' potential fits the model of charge +4 poorly, so its correction is less sure.", "HSE06": 2.94, "HISS": 3.49, "TASK": 2.29, "r²SCAN": 2.12}, {"member": "100%: a vacancy of O, with amorphous ZrO₂", "note": "In HSE06's charge +4 the passivant has left the vacancy's neighbours, and bonds only to O177 and O91. That charge's energies and levels are those of the open vacancy with the passivant beside it. In HSE06's charge +3 the passivant has left the vacancy's neighbours, and bonds only to O91. The vacancy has itself moved or spread, so that charge's energies and levels include a rearrangement. With the passivant: In HSE06's charge +3 every held start rebonded, so that the defect left the site at which it was made, or spread into the glass. A level to a charge that stayed includes that rearrangement, which needn't be undone when the carrier returns. With the passivant: In r²SCAN charge +4 lies 0.43 eV lower, by its relaxation alone, once the defect has moved to a site nearby, which isn't counted here. With the passivant: In HSE06 the far atoms' potential fits the model of charge +4 poorly, so its correction is less sure.", "HSE06": 3.15, "HISS": 3.67, "TASK": 2.62, "r²SCAN": 2.35}], "agreement": {"margin": 0.05, "HISS against HSE06": {"on_each_member's_sign": {"agree": 2, "disagree": 0}, "on_each_pair's_order": {"agree": 1, "disagree": 0}, "mean_difference": 0.535, "mean_absolute_difference_as_percent_of_the_mean_size": 17.6, "mean_absolute_difference_in_changes_between_members_as_percent_of_their_mean_size": 14.3}, "TASK against HSE06": {"on_each_member's_sign": {"agree": 2, "disagree": 0}, "on_each_pair's_order": {"agree": 1, "disagree": 0}, "mean_difference": -0.59, "mean_absolute_difference_as_percent_of_the_mean_size": 19.4, "mean_absolute_difference_in_changes_between_members_as_percent_of_their_mean_size": 57.1}, "r²SCAN against HSE06": {"on_each_member's_sign": {"agree": 2, "disagree": 0}, "on_each_pair's_order": {"agree": 1, "disagree": 0}, "mean_difference": -0.81, "mean_absolute_difference_as_percent_of_the_mean_size": 26.6, "mean_absolute_difference_in_changes_between_members_as_percent_of_their_mean_size": 9.5}}}, {"quantity": "the level +1/0 with the passivant, in eV over the valence edge of the material that each member names", "methods_and_checks": [{"for": ["0%: a vacancy of O, with amorphous HfO₂"], "about": "Plane-wave PAW DFT, with waves that fade out about a cutoff of 510 eV and end at 561, the one k-point (¼, ¼, ¼) and 0.01 eV of Gaussian smearing. The meta-GGA r²SCAN and the screened hybrid HSE06 each relaxed all the atoms, at a fixed lattice. The learned potential PET-MAD proposed the forms. Each defect is in its lowest held charge, and a group such as OH is whole unless a note says otherwise. A layer's band edges are calculated apart, in the same functional on a k-mesh, and lined up by the potential at its inner atoms. They are the bulk material's, and lack a thin layer's confinement, though a monolayer's are those of the lone sheet. A crystal's have r²SCAN's shift from spin–orbit coupling, which nothing else has, and a glass's lie in the tails of its bands. Against 10 measured activation energies of H₂'s reaction with dangling bonds and of the H's loss, with zero-point terms, HSE06 was 0.35 eV off on average (16% of their size). That missed our marks, but beat predicting no change between like cases. The others' mean misses were: HISS 0.36 eV (17%), r²SCAN 0.39 eV (18%). At the Si and Ge of a channel, its barriers counted from H₂ in the gas were on average 0.33 eV too low (21%), and its energies to free an H atom 0.48 eV too high (18%). Some of the measured barriers count from H₂ dissolved in the oxide, which could move that first error by 0.1 eV (6%) either way. Those are all in Si, SiGe, SiC or SiO₂, and no other material's, passivant's or step's energy was checked. r²SCAN's anharmonic X–H stretches were on average 2.6% from 12 measured ones, some of them on free surfaces. That failed our check, as it did no better between like cases than predicting no change. Against 10 measured levels of dangling bonds at Si and SiC under SiO₂, HSE06 was 0.58 eV off on average (28% of the gap). That failed our check, as it did no better between like cases than predicting no change. On Si its +1/0 levels were on average 0.31 eV too low (28%), and its 0/−1 levels 0.13 eV too high (12%). On SiC those of a C adatom over a second-layer C, which may not be the measured centre, were 2.01 eV too high (62%). Against 46 measured levels of main-group defects in bulk crystals, placed in the middle of such stacks' channels, HSE06 gave a value for 43, and was 0.13 eV off on average (7% of the gap). That missed our marks, but beat predicting no change between like cases. Against 24 measured levels of transition metals placed likewise, HSE06 was 0.18 eV off on average (13% of the gap). That passed our check. Against 9 measured levels in insulators, which are less surely assigned, HSE06 gave a value for 7, and was 0.54 eV off on average (8% of the insulator's calculated gap), mostly too low. That missed our marks, but beat predicting no change between like cases. Against 36 measured valence offsets at insulators, HSE06 was 0.73 eV off on average (36% of their size), mostly too low. That missed our marks, but beat predicting no change between like cases. HSE06's isotropic hyperfine couplings were a median of 22% from 9 measured ones. That missed our marks, but beat predicting no change between like cases. For amorphous HfO₂ on amorphous SiO₂, the HSE06 barrier for holes from amorphous HfO₂ into amorphous SiO₂, as a mean over its interfaces, is 0.37 eV (36%) under the median of 2 laboratories' measurements."}, {"for": ["100%: a vacancy of O, with amorphous ZrO₂"], "about": "Plane-wave PAW DFT, with waves that fade out about a cutoff of 510 eV and end at 561, the one k-point (¼, ¼, ¼) and 0.01 eV of Gaussian smearing. The meta-GGA r²SCAN and the screened hybrid HSE06 each relaxed all the atoms, at a fixed lattice. The learned potential PET-MAD proposed the forms. Each defect is in its lowest held charge, and a group such as OH is whole unless a note says otherwise. A layer's band edges are calculated apart, in the same functional on a k-mesh, and lined up by the potential at its inner atoms. They are the bulk material's, and lack a thin layer's confinement, though a monolayer's are those of the lone sheet. A crystal's have r²SCAN's shift from spin–orbit coupling, which nothing else has, and a glass's lie in the tails of its bands. Against 10 measured activation energies of H₂'s reaction with dangling bonds and of the H's loss, with zero-point terms, HSE06 was 0.35 eV off on average (16% of their size). That missed our marks, but beat predicting no change between like cases. The others' mean misses were: HISS 0.36 eV (17%), r²SCAN 0.39 eV (18%). At the Si and Ge of a channel, its barriers counted from H₂ in the gas were on average 0.33 eV too low (21%), and its energies to free an H atom 0.48 eV too high (18%). Some of the measured barriers count from H₂ dissolved in the oxide, which could move that first error by 0.1 eV (6%) either way. Those are all in Si, SiGe, SiC or SiO₂, and no other material's, passivant's or step's energy was checked. r²SCAN's anharmonic X–H stretches were on average 2.6% from 12 measured ones, some of them on free surfaces. That failed our check, as it did no better between like cases than predicting no change. Against 10 measured levels of dangling bonds at Si and SiC under SiO₂, HSE06 was 0.58 eV off on average (28% of the gap). That failed our check, as it did no better between like cases than predicting no change. On Si its +1/0 levels were on average 0.31 eV too low (28%), and its 0/−1 levels 0.13 eV too high (12%). On SiC those of a C adatom over a second-layer C, which may not be the measured centre, were 2.01 eV too high (62%). Against 46 measured levels of main-group defects in bulk crystals, placed in the middle of such stacks' channels, HSE06 gave a value for 43, and was 0.13 eV off on average (7% of the gap). That missed our marks, but beat predicting no change between like cases. Against 24 measured levels of transition metals placed likewise, HSE06 was 0.18 eV off on average (13% of the gap). That passed our check. Against 9 measured levels in insulators, which are less surely assigned, HSE06 gave a value for 7, and was 0.54 eV off on average (8% of the insulator's calculated gap), mostly too low. That missed our marks, but beat predicting no change between like cases. Against 36 measured valence offsets at insulators, HSE06 was 0.73 eV off on average (36% of their size), mostly too low. That missed our marks, but beat predicting no change between like cases. HSE06's isotropic hyperfine couplings were a median of 22% from 9 measured ones. That missed our marks, but beat predicting no change between like cases."}], "members": [{"member": "0%: a vacancy of O, with amorphous HfO₂", "note": "In HSE06 these two charges are never the lowest together. In HSE06's charge +4 the passivant has left the vacancy's neighbours, and bonds only to O193 and O179. That charge's energies and levels are those of the open vacancy with the passivant beside it. In HSE06's charge +3 the passivant has left the vacancy's neighbours, and bonds only to O193 and O179. That charge's energies and levels are those of the open vacancy with the passivant beside it. With the passivant: In r²SCAN charge +4 lies 1.02 eV lower, by its relaxation alone, once the defect has moved to a site nearby, which isn't counted here. With the passivant: In HSE06 the far atoms' potential fits the model of charge +4 poorly, so its correction is less sure.", "HSE06": 1.52, "HISS": 2.05, "TASK": 0.48, "r²SCAN": 0.68}, {"member": "100%: a vacancy of O, with amorphous ZrO₂", "note": "In HSE06 these two charges are never the lowest together. In HSE06's charge +4 the passivant has left the vacancy's neighbours, and bonds only to O177 and O91. That charge's energies and levels are those of the open vacancy with the passivant beside it. In HSE06's charge +3 the passivant has left the vacancy's neighbours, and bonds only to O91. The vacancy has itself moved or spread, so that charge's energies and levels include a rearrangement. With the passivant: In HSE06's charge +3 every held start rebonded, so that the defect left the site at which it was made, or spread into the glass. A level to a charge that stayed includes that rearrangement, which needn't be undone when the carrier returns. With the passivant: In r²SCAN charge +4 lies 0.43 eV lower, by its relaxation alone, once the defect has moved to a site nearby, which isn't counted here. With the passivant: In HSE06 the far atoms' potential fits the model of charge +4 poorly, so its correction is less sure.", "HSE06": 1.92, "HISS": 2.22, "TASK": 1.46, "r²SCAN": 1.09}], "agreement": {"margin": 0.05, "HISS against HSE06": {"on_each_member's_sign": {"agree": 2, "disagree": 0}, "on_each_pair's_order": {"agree": 1, "disagree": 0}, "mean_difference": 0.415, "mean_absolute_difference_as_percent_of_the_mean_size": 24.1, "mean_absolute_difference_in_changes_between_members_as_percent_of_their_mean_size": 57.5}, "TASK against HSE06": {"on_each_member's_sign": {"agree": 2, "disagree": 0}, "on_each_pair's_order": {"agree": 1, "disagree": 0}, "mean_difference": -0.75, "mean_absolute_difference_as_percent_of_the_mean_size": 43.6, "mean_absolute_difference_in_changes_between_members_as_percent_of_their_mean_size": 145.0}, "r²SCAN against HSE06": {"on_each_member's_sign": {"agree": 2, "disagree": 0}, "on_each_pair's_order": {"agree": 1, "disagree": 0}, "mean_difference": -0.835, "mean_absolute_difference_as_percent_of_the_mean_size": 48.5, "mean_absolute_difference_in_changes_between_members_as_percent_of_their_mean_size": 2.5}}}, {"quantity": "the level 0/−1 with the passivant, in eV over the valence edge of the material that each member names", "methods_and_checks": [{"for": ["0%: a vacancy of O, with amorphous HfO₂"], "about": "Plane-wave PAW DFT, with waves that fade out about a cutoff of 510 eV and end at 561, the one k-point (¼, ¼, ¼) and 0.01 eV of Gaussian smearing. The meta-GGA r²SCAN and the screened hybrid HSE06 each relaxed all the atoms, at a fixed lattice. The learned potential PET-MAD proposed the forms. Each defect is in its lowest held charge, and a group such as OH is whole unless a note says otherwise. A layer's band edges are calculated apart, in the same functional on a k-mesh, and lined up by the potential at its inner atoms. They are the bulk material's, and lack a thin layer's confinement, though a monolayer's are those of the lone sheet. A crystal's have r²SCAN's shift from spin–orbit coupling, which nothing else has, and a glass's lie in the tails of its bands. Against 10 measured activation energies of H₂'s reaction with dangling bonds and of the H's loss, with zero-point terms, HSE06 was 0.35 eV off on average (16% of their size). That missed our marks, but beat predicting no change between like cases. The others' mean misses were: HISS 0.36 eV (17%), r²SCAN 0.39 eV (18%). At the Si and Ge of a channel, its barriers counted from H₂ in the gas were on average 0.33 eV too low (21%), and its energies to free an H atom 0.48 eV too high (18%). Some of the measured barriers count from H₂ dissolved in the oxide, which could move that first error by 0.1 eV (6%) either way. Those are all in Si, SiGe, SiC or SiO₂, and no other material's, passivant's or step's energy was checked. r²SCAN's anharmonic X–H stretches were on average 2.6% from 12 measured ones, some of them on free surfaces. That failed our check, as it did no better between like cases than predicting no change. Against 10 measured levels of dangling bonds at Si and SiC under SiO₂, HSE06 was 0.58 eV off on average (28% of the gap). That failed our check, as it did no better between like cases than predicting no change. On Si its +1/0 levels were on average 0.31 eV too low (28%), and its 0/−1 levels 0.13 eV too high (12%). On SiC those of a C adatom over a second-layer C, which may not be the measured centre, were 2.01 eV too high (62%). Against 46 measured levels of main-group defects in bulk crystals, placed in the middle of such stacks' channels, HSE06 gave a value for 43, and was 0.13 eV off on average (7% of the gap). That missed our marks, but beat predicting no change between like cases. Against 24 measured levels of transition metals placed likewise, HSE06 was 0.18 eV off on average (13% of the gap). That passed our check. Against 9 measured levels in insulators, which are less surely assigned, HSE06 gave a value for 7, and was 0.54 eV off on average (8% of the insulator's calculated gap), mostly too low. That missed our marks, but beat predicting no change between like cases. Against 36 measured valence offsets at insulators, HSE06 was 0.73 eV off on average (36% of their size), mostly too low. That missed our marks, but beat predicting no change between like cases. HSE06's isotropic hyperfine couplings were a median of 22% from 9 measured ones. That missed our marks, but beat predicting no change between like cases. For amorphous HfO₂ on amorphous SiO₂, the HSE06 barrier for holes from amorphous HfO₂ into amorphous SiO₂, as a mean over its interfaces, is 0.37 eV (36%) under the median of 2 laboratories' measurements."}, {"for": ["100%: a vacancy of O, with amorphous ZrO₂"], "about": "Plane-wave PAW DFT, with waves that fade out about a cutoff of 510 eV and end at 561, the one k-point (¼, ¼, ¼) and 0.01 eV of Gaussian smearing. The meta-GGA r²SCAN and the screened hybrid HSE06 each relaxed all the atoms, at a fixed lattice. The learned potential PET-MAD proposed the forms. Each defect is in its lowest held charge, and a group such as OH is whole unless a note says otherwise. A layer's band edges are calculated apart, in the same functional on a k-mesh, and lined up by the potential at its inner atoms. They are the bulk material's, and lack a thin layer's confinement, though a monolayer's are those of the lone sheet. A crystal's have r²SCAN's shift from spin–orbit coupling, which nothing else has, and a glass's lie in the tails of its bands. Against 10 measured activation energies of H₂'s reaction with dangling bonds and of the H's loss, with zero-point terms, HSE06 was 0.35 eV off on average (16% of their size). That missed our marks, but beat predicting no change between like cases. The others' mean misses were: HISS 0.36 eV (17%), r²SCAN 0.39 eV (18%). At the Si and Ge of a channel, its barriers counted from H₂ in the gas were on average 0.33 eV too low (21%), and its energies to free an H atom 0.48 eV too high (18%). Some of the measured barriers count from H₂ dissolved in the oxide, which could move that first error by 0.1 eV (6%) either way. Those are all in Si, SiGe, SiC or SiO₂, and no other material's, passivant's or step's energy was checked. r²SCAN's anharmonic X–H stretches were on average 2.6% from 12 measured ones, some of them on free surfaces. That failed our check, as it did no better between like cases than predicting no change. Against 10 measured levels of dangling bonds at Si and SiC under SiO₂, HSE06 was 0.58 eV off on average (28% of the gap). That failed our check, as it did no better between like cases than predicting no change. On Si its +1/0 levels were on average 0.31 eV too low (28%), and its 0/−1 levels 0.13 eV too high (12%). On SiC those of a C adatom over a second-layer C, which may not be the measured centre, were 2.01 eV too high (62%). Against 46 measured levels of main-group defects in bulk crystals, placed in the middle of such stacks' channels, HSE06 gave a value for 43, and was 0.13 eV off on average (7% of the gap). That missed our marks, but beat predicting no change between like cases. Against 24 measured levels of transition metals placed likewise, HSE06 was 0.18 eV off on average (13% of the gap). That passed our check. Against 9 measured levels in insulators, which are less surely assigned, HSE06 gave a value for 7, and was 0.54 eV off on average (8% of the insulator's calculated gap), mostly too low. That missed our marks, but beat predicting no change between like cases. Against 36 measured valence offsets at insulators, HSE06 was 0.73 eV off on average (36% of their size), mostly too low. That missed our marks, but beat predicting no change between like cases. HSE06's isotropic hyperfine couplings were a median of 22% from 9 measured ones. That missed our marks, but beat predicting no change between like cases."}], "members": [{"member": "0%: a vacancy of O, with amorphous HfO₂", "note": "In HSE06 these two charges are never the lowest together. In HSE06's charge +4 the passivant has left the vacancy's neighbours, and bonds only to O193 and O179. That charge's energies and levels are those of the open vacancy with the passivant beside it. In HSE06's charge +3 the passivant has left the vacancy's neighbours, and bonds only to O193 and O179. That charge's energies and levels are those of the open vacancy with the passivant beside it. With the passivant: In r²SCAN charge +4 lies 1.02 eV lower, by its relaxation alone, once the defect has moved to a site nearby, which isn't counted here. With the passivant: In HSE06 the far atoms' potential fits the model of charge +4 poorly, so its correction is less sure.", "HSE06": 4.89, "HISS": 5.57, "TASK": 4.54, "r²SCAN": 4.07}, {"member": "100%: a vacancy of O, with amorphous ZrO₂", "note": "In HSE06 these two charges are never the lowest together. In HSE06's charge +4 the passivant has left the vacancy's neighbours, and bonds only to O177 and O91. That charge's energies and levels are those of the open vacancy with the passivant beside it. In HSE06's charge +3 the passivant has left the vacancy's neighbours, and bonds only to O91. The vacancy has itself moved or spread, so that charge's energies and levels include a rearrangement. With the passivant: In HSE06's charge +3 every held start rebonded, so that the defect left the site at which it was made, or spread into the glass. A level to a charge that stayed includes that rearrangement, which needn't be undone when the carrier returns. With the passivant: In r²SCAN charge +4 lies 0.43 eV lower, by its relaxation alone, once the defect has moved to a site nearby, which isn't counted here. With the passivant: In HSE06 the far atoms' potential fits the model of charge +4 poorly, so its correction is less sure.", "HSE06": 4.59, "HISS": 5.27, "TASK": 4.19, "r²SCAN": 3.82}], "agreement": {"margin": 0.05, "HISS against HSE06": {"on_each_member's_sign": {"agree": 2, "disagree": 0}, "on_each_pair's_order": {"agree": 1, "disagree": 0}, "mean_difference": 0.68, "mean_absolute_difference_as_percent_of_the_mean_size": 14.3, "mean_absolute_difference_in_changes_between_members_as_percent_of_their_mean_size": 0.0}, "TASK against HSE06": {"on_each_member's_sign": {"agree": 2, "disagree": 0}, "on_each_pair's_order": {"agree": 1, "disagree": 0}, "mean_difference": -0.375, "mean_absolute_difference_as_percent_of_the_mean_size": 7.9, "mean_absolute_difference_in_changes_between_members_as_percent_of_their_mean_size": 16.7}, "r²SCAN against HSE06": {"on_each_member's_sign": {"agree": 2, "disagree": 0}, "on_each_pair's_order": {"agree": 1, "disagree": 0}, "mean_difference": -0.795, "mean_absolute_difference_as_percent_of_the_mean_size": 16.8, "mean_absolute_difference_in_changes_between_members_as_percent_of_their_mean_size": 16.7}}}, {"quantity": "the level 0/−2 with the passivant, in eV over the valence edge of the material that each member names", "methods_and_checks": [{"for": ["0%: a vacancy of O, with amorphous HfO₂"], "about": "Plane-wave PAW DFT, with waves that fade out about a cutoff of 510 eV and end at 561, the one k-point (¼, ¼, ¼) and 0.01 eV of Gaussian smearing. The meta-GGA r²SCAN and the screened hybrid HSE06 each relaxed all the atoms, at a fixed lattice. The learned potential PET-MAD proposed the forms. Each defect is in its lowest held charge, and a group such as OH is whole unless a note says otherwise. A layer's band edges are calculated apart, in the same functional on a k-mesh, and lined up by the potential at its inner atoms. They are the bulk material's, and lack a thin layer's confinement, though a monolayer's are those of the lone sheet. A crystal's have r²SCAN's shift from spin–orbit coupling, which nothing else has, and a glass's lie in the tails of its bands. Against 10 measured activation energies of H₂'s reaction with dangling bonds and of the H's loss, with zero-point terms, HSE06 was 0.35 eV off on average (16% of their size). That missed our marks, but beat predicting no change between like cases. The others' mean misses were: HISS 0.36 eV (17%), r²SCAN 0.39 eV (18%). At the Si and Ge of a channel, its barriers counted from H₂ in the gas were on average 0.33 eV too low (21%), and its energies to free an H atom 0.48 eV too high (18%). Some of the measured barriers count from H₂ dissolved in the oxide, which could move that first error by 0.1 eV (6%) either way. Those are all in Si, SiGe, SiC or SiO₂, and no other material's, passivant's or step's energy was checked. r²SCAN's anharmonic X–H stretches were on average 2.6% from 12 measured ones, some of them on free surfaces. That failed our check, as it did no better between like cases than predicting no change. Against 10 measured levels of dangling bonds at Si and SiC under SiO₂, HSE06 was 0.58 eV off on average (28% of the gap). That failed our check, as it did no better between like cases than predicting no change. On Si its +1/0 levels were on average 0.31 eV too low (28%), and its 0/−1 levels 0.13 eV too high (12%). On SiC those of a C adatom over a second-layer C, which may not be the measured centre, were 2.01 eV too high (62%). Against 46 measured levels of main-group defects in bulk crystals, placed in the middle of such stacks' channels, HSE06 gave a value for 43, and was 0.13 eV off on average (7% of the gap). That missed our marks, but beat predicting no change between like cases. Against 24 measured levels of transition metals placed likewise, HSE06 was 0.18 eV off on average (13% of the gap). That passed our check. Against 9 measured levels in insulators, which are less surely assigned, HSE06 gave a value for 7, and was 0.54 eV off on average (8% of the insulator's calculated gap), mostly too low. That missed our marks, but beat predicting no change between like cases. Against 36 measured valence offsets at insulators, HSE06 was 0.73 eV off on average (36% of their size), mostly too low. That missed our marks, but beat predicting no change between like cases. HSE06's isotropic hyperfine couplings were a median of 22% from 9 measured ones. That missed our marks, but beat predicting no change between like cases. For amorphous HfO₂ on amorphous SiO₂, the HSE06 barrier for holes from amorphous HfO₂ into amorphous SiO₂, as a mean over its interfaces, is 0.37 eV (36%) under the median of 2 laboratories' measurements."}, {"for": ["100%: a vacancy of O, with amorphous ZrO₂"], "about": "Plane-wave PAW DFT, with waves that fade out about a cutoff of 510 eV and end at 561, the one k-point (¼, ¼, ¼) and 0.01 eV of Gaussian smearing. The meta-GGA r²SCAN and the screened hybrid HSE06 each relaxed all the atoms, at a fixed lattice. The learned potential PET-MAD proposed the forms. Each defect is in its lowest held charge, and a group such as OH is whole unless a note says otherwise. A layer's band edges are calculated apart, in the same functional on a k-mesh, and lined up by the potential at its inner atoms. They are the bulk material's, and lack a thin layer's confinement, though a monolayer's are those of the lone sheet. A crystal's have r²SCAN's shift from spin–orbit coupling, which nothing else has, and a glass's lie in the tails of its bands. Against 10 measured activation energies of H₂'s reaction with dangling bonds and of the H's loss, with zero-point terms, HSE06 was 0.35 eV off on average (16% of their size). That missed our marks, but beat predicting no change between like cases. The others' mean misses were: HISS 0.36 eV (17%), r²SCAN 0.39 eV (18%). At the Si and Ge of a channel, its barriers counted from H₂ in the gas were on average 0.33 eV too low (21%), and its energies to free an H atom 0.48 eV too high (18%). Some of the measured barriers count from H₂ dissolved in the oxide, which could move that first error by 0.1 eV (6%) either way. Those are all in Si, SiGe, SiC or SiO₂, and no other material's, passivant's or step's energy was checked. r²SCAN's anharmonic X–H stretches were on average 2.6% from 12 measured ones, some of them on free surfaces. That failed our check, as it did no better between like cases than predicting no change. Against 10 measured levels of dangling bonds at Si and SiC under SiO₂, HSE06 was 0.58 eV off on average (28% of the gap). That failed our check, as it did no better between like cases than predicting no change. On Si its +1/0 levels were on average 0.31 eV too low (28%), and its 0/−1 levels 0.13 eV too high (12%). On SiC those of a C adatom over a second-layer C, which may not be the measured centre, were 2.01 eV too high (62%). Against 46 measured levels of main-group defects in bulk crystals, placed in the middle of such stacks' channels, HSE06 gave a value for 43, and was 0.13 eV off on average (7% of the gap). That missed our marks, but beat predicting no change between like cases. Against 24 measured levels of transition metals placed likewise, HSE06 was 0.18 eV off on average (13% of the gap). That passed our check. Against 9 measured levels in insulators, which are less surely assigned, HSE06 gave a value for 7, and was 0.54 eV off on average (8% of the insulator's calculated gap), mostly too low. That missed our marks, but beat predicting no change between like cases. Against 36 measured valence offsets at insulators, HSE06 was 0.73 eV off on average (36% of their size), mostly too low. That missed our marks, but beat predicting no change between like cases. HSE06's isotropic hyperfine couplings were a median of 22% from 9 measured ones. That missed our marks, but beat predicting no change between like cases."}], "members": [{"member": "0%: a vacancy of O, with amorphous HfO₂", "note": "In HSE06's charge +4 the passivant has left the vacancy's neighbours, and bonds only to O193 and O179. That charge's energies and levels are those of the open vacancy with the passivant beside it. In HSE06's charge +3 the passivant has left the vacancy's neighbours, and bonds only to O193 and O179. That charge's energies and levels are those of the open vacancy with the passivant beside it. With the passivant: In r²SCAN charge +4 lies 1.02 eV lower, by its relaxation alone, once the defect has moved to a site nearby, which isn't counted here. With the passivant: In HSE06 the far atoms' potential fits the model of charge +4 poorly, so its correction is less sure.", "HSE06": 4.47, "HISS": 5.15, "TASK": 4.19, "r²SCAN": 3.69}, {"member": "100%: a vacancy of O, with amorphous ZrO₂", "note": "In HSE06's charge +4 the passivant has left the vacancy's neighbours, and bonds only to O177 and O91. That charge's energies and levels are those of the open vacancy with the passivant beside it. In HSE06's charge +3 the passivant has left the vacancy's neighbours, and bonds only to O91. The vacancy has itself moved or spread, so that charge's energies and levels include a rearrangement. With the passivant: In HSE06's charge +3 every held start rebonded, so that the defect left the site at which it was made, or spread into the glass. A level to a charge that stayed includes that rearrangement, which needn't be undone when the carrier returns. With the passivant: In r²SCAN charge +4 lies 0.43 eV lower, by its relaxation alone, once the defect has moved to a site nearby, which isn't counted here. With the passivant: In HSE06 the far atoms' potential fits the model of charge +4 poorly, so its correction is less sure.", "HSE06": 4.44, "HISS": 5.16, "TASK": 4.11, "r²SCAN": 3.73}], "agreement": {"margin": 0.05, "HISS against HSE06": {"on_each_member's_sign": {"agree": 2, "disagree": 0}, "on_each_pair's_order": {"agree": 0, "disagree": 0, "too_close_to_tell": 1}, "mean_difference": 0.7, "mean_absolute_difference_as_percent_of_the_mean_size": 15.7, "mean_absolute_difference_in_changes_between_members_as_percent_of_their_mean_size": null}, "TASK against HSE06": {"on_each_member's_sign": {"agree": 2, "disagree": 0}, "on_each_pair's_order": {"agree": 0, "disagree": 0, "too_close_to_tell": 1}, "mean_difference": -0.305, "mean_absolute_difference_as_percent_of_the_mean_size": 6.8, "mean_absolute_difference_in_changes_between_members_as_percent_of_their_mean_size": null}, "r²SCAN against HSE06": {"on_each_member's_sign": {"agree": 2, "disagree": 0}, "on_each_pair's_order": {"agree": 0, "disagree": 0, "too_close_to_tell": 1}, "mean_difference": -0.745, "mean_absolute_difference_as_percent_of_the_mean_size": 16.7, "mean_absolute_difference_in_changes_between_members_as_percent_of_their_mean_size": null}}}, {"quantity": "the level −1/−2 with the passivant, in eV over the valence edge of the material that each member names", "methods_and_checks": [{"for": ["0%: a vacancy of O, with amorphous HfO₂"], "about": "Plane-wave PAW DFT, with waves that fade out about a cutoff of 510 eV and end at 561, the one k-point (¼, ¼, ¼) and 0.01 eV of Gaussian smearing. The meta-GGA r²SCAN and the screened hybrid HSE06 each relaxed all the atoms, at a fixed lattice. The learned potential PET-MAD proposed the forms. Each defect is in its lowest held charge, and a group such as OH is whole unless a note says otherwise. A layer's band edges are calculated apart, in the same functional on a k-mesh, and lined up by the potential at its inner atoms. They are the bulk material's, and lack a thin layer's confinement, though a monolayer's are those of the lone sheet. A crystal's have r²SCAN's shift from spin–orbit coupling, which nothing else has, and a glass's lie in the tails of its bands. Against 10 measured activation energies of H₂'s reaction with dangling bonds and of the H's loss, with zero-point terms, HSE06 was 0.35 eV off on average (16% of their size). That missed our marks, but beat predicting no change between like cases. The others' mean misses were: HISS 0.36 eV (17%), r²SCAN 0.39 eV (18%). At the Si and Ge of a channel, its barriers counted from H₂ in the gas were on average 0.33 eV too low (21%), and its energies to free an H atom 0.48 eV too high (18%). Some of the measured barriers count from H₂ dissolved in the oxide, which could move that first error by 0.1 eV (6%) either way. Those are all in Si, SiGe, SiC or SiO₂, and no other material's, passivant's or step's energy was checked. r²SCAN's anharmonic X–H stretches were on average 2.6% from 12 measured ones, some of them on free surfaces. That failed our check, as it did no better between like cases than predicting no change. Against 10 measured levels of dangling bonds at Si and SiC under SiO₂, HSE06 was 0.58 eV off on average (28% of the gap). That failed our check, as it did no better between like cases than predicting no change. On Si its +1/0 levels were on average 0.31 eV too low (28%), and its 0/−1 levels 0.13 eV too high (12%). On SiC those of a C adatom over a second-layer C, which may not be the measured centre, were 2.01 eV too high (62%). Against 46 measured levels of main-group defects in bulk crystals, placed in the middle of such stacks' channels, HSE06 gave a value for 43, and was 0.13 eV off on average (7% of the gap). That missed our marks, but beat predicting no change between like cases. Against 24 measured levels of transition metals placed likewise, HSE06 was 0.18 eV off on average (13% of the gap). That passed our check. Against 9 measured levels in insulators, which are less surely assigned, HSE06 gave a value for 7, and was 0.54 eV off on average (8% of the insulator's calculated gap), mostly too low. That missed our marks, but beat predicting no change between like cases. Against 36 measured valence offsets at insulators, HSE06 was 0.73 eV off on average (36% of their size), mostly too low. That missed our marks, but beat predicting no change between like cases. HSE06's isotropic hyperfine couplings were a median of 22% from 9 measured ones. That missed our marks, but beat predicting no change between like cases. For amorphous HfO₂ on amorphous SiO₂, the HSE06 barrier for holes from amorphous HfO₂ into amorphous SiO₂, as a mean over its interfaces, is 0.37 eV (36%) under the median of 2 laboratories' measurements."}, {"for": ["100%: a vacancy of O, with amorphous ZrO₂"], "about": "Plane-wave PAW DFT, with waves that fade out about a cutoff of 510 eV and end at 561, the one k-point (¼, ¼, ¼) and 0.01 eV of Gaussian smearing. The meta-GGA r²SCAN and the screened hybrid HSE06 each relaxed all the atoms, at a fixed lattice. The learned potential PET-MAD proposed the forms. Each defect is in its lowest held charge, and a group such as OH is whole unless a note says otherwise. A layer's band edges are calculated apart, in the same functional on a k-mesh, and lined up by the potential at its inner atoms. They are the bulk material's, and lack a thin layer's confinement, though a monolayer's are those of the lone sheet. A crystal's have r²SCAN's shift from spin–orbit coupling, which nothing else has, and a glass's lie in the tails of its bands. Against 10 measured activation energies of H₂'s reaction with dangling bonds and of the H's loss, with zero-point terms, HSE06 was 0.35 eV off on average (16% of their size). That missed our marks, but beat predicting no change between like cases. The others' mean misses were: HISS 0.36 eV (17%), r²SCAN 0.39 eV (18%). At the Si and Ge of a channel, its barriers counted from H₂ in the gas were on average 0.33 eV too low (21%), and its energies to free an H atom 0.48 eV too high (18%). Some of the measured barriers count from H₂ dissolved in the oxide, which could move that first error by 0.1 eV (6%) either way. Those are all in Si, SiGe, SiC or SiO₂, and no other material's, passivant's or step's energy was checked. r²SCAN's anharmonic X–H stretches were on average 2.6% from 12 measured ones, some of them on free surfaces. That failed our check, as it did no better between like cases than predicting no change. Against 10 measured levels of dangling bonds at Si and SiC under SiO₂, HSE06 was 0.58 eV off on average (28% of the gap). That failed our check, as it did no better between like cases than predicting no change. On Si its +1/0 levels were on average 0.31 eV too low (28%), and its 0/−1 levels 0.13 eV too high (12%). On SiC those of a C adatom over a second-layer C, which may not be the measured centre, were 2.01 eV too high (62%). Against 46 measured levels of main-group defects in bulk crystals, placed in the middle of such stacks' channels, HSE06 gave a value for 43, and was 0.13 eV off on average (7% of the gap). That missed our marks, but beat predicting no change between like cases. Against 24 measured levels of transition metals placed likewise, HSE06 was 0.18 eV off on average (13% of the gap). That passed our check. Against 9 measured levels in insulators, which are less surely assigned, HSE06 gave a value for 7, and was 0.54 eV off on average (8% of the insulator's calculated gap), mostly too low. That missed our marks, but beat predicting no change between like cases. Against 36 measured valence offsets at insulators, HSE06 was 0.73 eV off on average (36% of their size), mostly too low. That missed our marks, but beat predicting no change between like cases. HSE06's isotropic hyperfine couplings were a median of 22% from 9 measured ones. That missed our marks, but beat predicting no change between like cases."}], "members": [{"member": "0%: a vacancy of O, with amorphous HfO₂", "note": "In HSE06 these two charges are never the lowest together. In HSE06's charge +4 the passivant has left the vacancy's neighbours, and bonds only to O193 and O179. That charge's energies and levels are those of the open vacancy with the passivant beside it. In HSE06's charge +3 the passivant has left the vacancy's neighbours, and bonds only to O193 and O179. That charge's energies and levels are those of the open vacancy with the passivant beside it. With the passivant: In r²SCAN charge +4 lies 1.02 eV lower, by its relaxation alone, once the defect has moved to a site nearby, which isn't counted here. With the passivant: In HSE06 the far atoms' potential fits the model of charge +4 poorly, so its correction is less sure.", "HSE06": 4.04, "HISS": 4.74, "TASK": 3.84, "r²SCAN": 3.31}, {"member": "100%: a vacancy of O, with amorphous ZrO₂", "note": "In HSE06 these two charges are never the lowest together. In HSE06's charge +4 the passivant has left the vacancy's neighbours, and bonds only to O177 and O91. That charge's energies and levels are those of the open vacancy with the passivant beside it. In HSE06's charge +3 the passivant has left the vacancy's neighbours, and bonds only to O91. The vacancy has itself moved or spread, so that charge's energies and levels include a rearrangement. With the passivant: In HSE06's charge +3 every held start rebonded, so that the defect left the site at which it was made, or spread into the glass. A level to a charge that stayed includes that rearrangement, which needn't be undone when the carrier returns. With the passivant: In r²SCAN charge +4 lies 0.43 eV lower, by its relaxation alone, once the defect has moved to a site nearby, which isn't counted here. With the passivant: In HSE06 the far atoms' potential fits the model of charge +4 poorly, so its correction is less sure.", "HSE06": 4.3, "HISS": 5.05, "TASK": 4.02, "r²SCAN": 3.65}], "agreement": {"margin": 0.05, "HISS against HSE06": {"on_each_member's_sign": {"agree": 2, "disagree": 0}, "on_each_pair's_order": {"agree": 1, "disagree": 0}, "mean_difference": 0.725, "mean_absolute_difference_as_percent_of_the_mean_size": 17.4, "mean_absolute_difference_in_changes_between_members_as_percent_of_their_mean_size": 19.2}, "TASK against HSE06": {"on_each_member's_sign": {"agree": 2, "disagree": 0}, "on_each_pair's_order": {"agree": 1, "disagree": 0}, "mean_difference": -0.24, "mean_absolute_difference_as_percent_of_the_mean_size": 5.8, "mean_absolute_difference_in_changes_between_members_as_percent_of_their_mean_size": 30.8}, "r²SCAN against HSE06": {"on_each_member's_sign": {"agree": 2, "disagree": 0}, "on_each_pair's_order": {"agree": 1, "disagree": 0}, "mean_difference": -0.69, "mean_absolute_difference_as_percent_of_the_mean_size": 16.5, "mean_absolute_difference_in_changes_between_members_as_percent_of_their_mean_size": 30.8}}}]}